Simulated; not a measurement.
{"formula": "Ca2ScNbO6", "space_group": "P2_1/c", "property": "phonon spectrum", "method": {"name": "harmonic phonons by finite displacements in r²SCAN", "program": "The DFT code for the forces and phonopy 4.13 for the dynamical matrices, with our own scripts for the force constants, their interpolation and the sums", "known_error": "In our tests of r²SCAN on insulators without moments, the highest optical frequency at Γ, without any longitudinal shift, was typically 1.3% from the measured one (91 crystals) and the entropy at 298 K 1.2% (62), with nine in ten within about 6 and 4%, but one soft polar mode was 30% too low. Those tests had phonopy's usual interpolation, and not this one, which hasn't been tested against measurement. It's least sure for the softest sound waves, which it can make too stiff or too soft, and so for the displacements, above all in layers, chains or molecules."}, "notes": ["The force constants are from frozen waves at 8 distinct wavevectors, on a superlattice that is at least 10 Å across.", "The LO–TO splitting is from Born charges and ε∞ found by perturbation theory with r²SCAN.", "The sums over the modes are given whether or not the crystal survives to each temperature, and leave out anharmonicity and thermal expansion.", "An instability between the calculated wavevectors could be missed, as could a weak one to a uniform strain.", "The Debye temperature is that of a Debye spectrum with the same mean frequency, and can lie far from the usual one, which rests on the sound waves.", "Wavevectors q are in the reciprocal axes of the conventional cell.", "The remaining notes are on the crystal's structure and ground state.", "In a wide-gap oxide of Ti, V, Nb, Ta, Mo or W, the gap in r²SCAN is typically 0 to 15% below the measured edge of absorption, by our tests."], "values": {"has_imaginary_modes": false, "highest_frequency_cm-1": 793, "optical_frequencies_at_gamma_cm-1": [109, 122, 135, 143, 147, 163, 167, 174, 178, 181, 183, 196, 196, 203, 212, 223, 224, 229, 229, 237, 242, 257, 260, 274, 276, 281, 292, 295, 308, 324, 326, 332, 367, 370, 370, 378, 383, 387, 438, 438, 442, 443, 449, 464, 477, 498, 514, 522, 523, 537, 541, 546, 551, 552, 717, 777, 793], "frequencies_at_zone_boundary_cm-1": {"q = (0, 0, 1/2)": [85, 85, 93, 93, 125, 125, 153, 153, 158, 158, 178, 178, 187, 187, 199, 199, 211, 211, 227, 227, 237, 237, 249, 249, 267, 267, 277, 277, 289, 289, 318, 318, 332, 332, 341, 341, 376, 376, 380, 380, 434, 434, 440, 440, 462, 462, 473, 473, 508, 508, 532, 532, 535, 535, 549, 549, 736, 736, 786, 786], "q = (1/2, 1/2, 1/2)": [90, 90, 99, 99, 141, 141, 149, 149, 150, 150, 162, 162, 166, 166, 196, 196, 213, 213, 226, 226, 233, 233, 248, 248, 266, 266, 275, 275, 290, 290, 314, 314, 320, 320, 361, 361, 370, 370, 401, 401, 423, 423, 435, 435, 466, 466, 479, 479, 517, 517, 518, 518, 550, 550, 553, 553, 718, 718, 777, 777], "q = (1/2, 0, 0)": [103, 110, 114, 118, 123, 126, 128, 139, 141, 148, 157, 182, 183, 195, 200, 204, 219, 222, 227, 239, 245, 249, 255, 263, 264, 276, 297, 302, 307, 328, 333, 334, 339, 341, 348, 352, 363, 366, 377, 380, 384, 393, 418, 425, 467, 479, 492, 496, 508, 512, 521, 522, 536, 547, 550, 558, 745, 749, 785, 786], "q = (0, 1/2, 1/2)": [103, 103, 113, 113, 125, 125, 143, 143, 143, 143, 167, 167, 203, 203, 213, 213, 219, 219, 240, 240, 243, 243, 284, 284, 285, 285, 302, 302, 307, 307, 321, 321, 332, 332, 338, 338, 364, 364, 387, 387, 403, 403, 424, 424, 460, 460, 490, 490, 510, 510, 524, 524, 543, 543, 555, 555, 750, 750, 785, 785], "q = (0, 1/2, 0)": [110, 110, 115, 115, 126, 126, 141, 141, 163, 163, 166, 166, 178, 178, 202, 202, 216, 216, 235, 235, 243, 243, 256, 256, 284, 284, 295, 295, 305, 305, 331, 331, 331, 331, 347, 347, 360, 360, 389, 389, 412, 412, 425, 425, 467, 467, 479, 479, 520, 520, 524, 524, 538, 538, 555, 555, 743, 743, 783, 783], "q = (1/2, 0, 1/2)": [111, 111, 112, 112, 128, 128, 139, 139, 144, 144, 160, 160, 192, 192, 206, 206, 216, 216, 225, 225, 240, 240, 255, 255, 267, 267, 286, 286, 317, 317, 318, 318, 336, 336, 352, 352, 371, 371, 386, 386, 399, 399, 422, 422, 473, 473, 488, 488, 511, 511, 531, 531, 544, 544, 548, 548, 740, 740, 783, 783], "q = (1/2, 1/2, 0)": [117, 117, 120, 120, 130, 130, 143, 143, 146, 146, 159, 159, 180, 180, 184, 184, 207, 207, 227, 227, 230, 230, 247, 247, 281, 281, 296, 296, 305, 305, 308, 308, 354, 354, 370, 370, 376, 376, 382, 382, 408, 408, 414, 414, 461, 461, 487, 487, 520, 520, 530, 530, 536, 536, 556, 556, 728, 728, 777, 777]}, "dispersion_cm-1": {"(ζ, 0, 0)": {"ζ = 0": [0, 0, 0, 109, 124, 143, 147, 148, 163, 167, 174, 178, 181, 183, 196, 203, 205, 212, 223, 224, 229, 231, 242, 257, 260, 274, 276, 281, 289, 295, 303, 324, 326, 332, 336, 367, 369, 378, 381, 387, 435, 438, 442, 443, 449, 461, 464, 477, 501, 514, 522, 534, 541, 546, 551, 552, 717, 748, 777, 793], "ζ = 1/4*": [77, 81, 116, 123, 129, 133, 135, 140, 144, 154, 159, 175, 183, 190, 198, 207, 207, 210, 222, 227, 236, 245, 251, 263, 266, 277, 287, 289, 307, 312, 317, 328, 331, 333, 333, 358, 360, 368, 376, 386, 417, 417, 427, 434, 460, 476, 477, 483, 506, 512, 529, 529, 542, 545, 547, 552, 729, 745, 780, 791], "ζ = 1/2": [103, 110, 114, 118, 123, 126, 128, 139, 141, 148, 157, 182, 183, 195, 200, 204, 219, 222, 227, 239, 245, 249, 255, 263, 264, 276, 297, 302, 307, 328, 333, 334, 339, 341, 348, 352, 363, 366, 377, 380, 384, 393, 418, 425, 467, 479, 492, 496, 508, 512, 521, 522, 536, 547, 550, 558, 745, 749, 785, 786]}, "(0, ζ, 0)": {"ζ = 0": [0, 0, 0, 109, 122, 135, 146, 147, 163, 167, 174, 179, 181, 183, 196, 196, 212, 216, 224, 225, 229, 237, 242, 242, 260, 270, 274, 277, 281, 292, 309, 324, 326, 330, 367, 369, 370, 378, 383, 387, 431, 438, 442, 443, 448, 449, 464, 477, 498, 522, 523, 537, 541, 546, 551, 552, 717, 751, 777, 793], "ζ = 1/4*": [65, 70, 113, 121, 122, 143, 145, 148, 152, 155, 161, 172, 180, 189, 191, 193, 207, 216, 226, 231, 234, 246, 255, 258, 266, 271, 288, 290, 302, 303, 312, 319, 327, 336, 355, 356, 367, 372, 380, 403, 413, 420, 434, 444, 454, 458, 470, 481, 510, 520, 526, 530, 534, 545, 551, 558, 725, 750, 776, 792], "ζ = 1/2": [110, 110, 115, 115, 126, 126, 141, 141, 163, 163, 166, 166, 178, 178, 202, 202, 216, 216, 235, 235, 243, 243, 256, 256, 284, 284, 295, 295, 305, 305, 331, 331, 331, 331, 347, 347, 360, 360, 389, 389, 412, 412, 425, 425, 467, 467, 479, 479, 520, 520, 524, 524, 538, 538, 555, 555, 743, 743, 783, 783]}, "(0, 0, ζ)": {"ζ = 0": [0, 0, 0, 109, 128, 143, 147, 154, 163, 174, 174, 178, 181, 183, 196, 196, 203, 212, 223, 224, 229, 231, 242, 257, 260, 272, 276, 281, 290, 295, 308, 324, 326, 332, 342, 367, 369, 372, 383, 387, 435, 438, 442, 443, 449, 452, 464, 477, 502, 514, 522, 535, 541, 546, 551, 552, 717, 748, 777, 793], "ζ = 1/4*": [47, 51, 86, 106, 121, 133, 135, 150, 166, 175, 177, 182, 185, 192, 197, 197, 202, 217, 219, 228, 230, 230, 246, 252, 262, 263, 280, 286, 288, 296, 300, 323, 328, 334, 348, 358, 367, 373, 381, 385, 434, 438, 439, 445, 450, 460, 469, 475, 504, 512, 525, 534, 539, 543, 547, 551, 723, 745, 779, 792], "ζ = 1/2": [85, 85, 93, 93, 125, 125, 153, 153, 158, 158, 178, 178, 187, 187, 199, 199, 211, 211, 227, 227, 237, 237, 249, 249, 267, 267, 277, 277, 289, 289, 318, 318, 332, 332, 341, 341, 376, 376, 380, 380, 434, 434, 440, 440, 462, 462, 473, 473, 508, 508, 532, 532, 535, 535, 549, 549, 736, 736, 786, 786]}}, "density_of_states": {"bin_width_cm-1": 40, "percent_of_modes": [0, 1, 5, 10, 9, 9, 9, 8, 8, 7, 6, 5, 6, 10, 0, 0, 0, 0, 3, 3]}, "mean_frequency_cm-1": 340, "mean_frequency_by_element_cm-1": {"Ca": 206, "Sc": 290, "Nb": 251, "O": 407}, "debye_temperature_of_the_mean_frequency_K": 651, "widest_gap_cm-1": 159, "branch_groups": [{"branches": 56, "range_cm-1": [0, 558], "kinetic_energy_percent": {"O": 58, "Ca": 21, "Sc": 11, "Nb": 10}}, {"branches": 2, "range_cm-1": [717, 751], "kinetic_energy_percent": {"O": 90}}, {"branches": 2, "range_cm-1": [774, 793], "kinetic_energy_percent": {"O": 97}}], "zero_point_energy_meV_per_atom": 63.1, "vibrational_free_energy_meV_per_atom": {"50 K": 63, "100 K": 62, "200 K": 54, "298 K": 38, "600 K": -48, "1000 K": -218}, "vibrational_entropy_J_per_K_mol_atoms": {"50 K": 0.7, "100 K": 4.0, "200 K": 12.1, "298 K": 19.2, "600 K": 34.4, "1000 K": 46.6}, "isochoric_heat_capacity_J_per_K_mol_atoms": {"50 K": 2.2, "100 K": 7.7, "200 K": 15.8, "298 K": 19.6, "600 K": 23.3, "1000 K": 24.3}, "isochoric_specific_heat_at_298_K_J_per_g_K": 0.625, "mean_on_site_force_constant_N_per_m": {"Ca": 120, "Sc": 259, "Nb": 456, "O": 185}, "rms_displacement_along_one_axis_at_298_K_Å": {"Ca": 0.084, "Sc": 0.063, "Nb": 0.057, "O": 0.081}, "rms_displacement_along_one_axis_at_0_K_Å": {"Ca": 0.049, "Sc": 0.04, "Nb": 0.031, "O": 0.057}, "rms_displacement_by_axis_at_298_K_Å": {"Ca": {"a": 0.083, "b": 0.08, "c": 0.087}, "Sc": {"a": 0.064, "b": 0.062, "c": 0.064}, "Nb": {"a": 0.058, "b": 0.056, "c": 0.056}, "O": {"a": 0.08, "b": 0.081, "c": 0.082}}}, "structure": {"cell": {"a": 5.485, "b": 5.658, "c": 9.581, "beta": 124.96}, "sites": [["Ca", "4e", 0.2615, 0.0516, 0.7486], ["Sc", "2a", 0, 0, 0], ["Nb", "2d", 0.5, 0, 0.5], ["O", "4e", 0.1591, 0.0339, 0.2571], ["O", "4e", 0.2576, 0.6962, 0.0495], ["O", "4e", 0.3604, 0.2104, 0.0539]], "relaxed_in": "r²SCAN", "starting_structure": "a calculated one from the Materials Project"}, "ground_state": {"method": "r²SCAN", "program": "dft", "energy_above_hull_meV_per_atom": 0, "magnetic_order": "none"}, "notes_on_the_results": {"notes": ["For the interpolation, each force constant, apart from the dipoles' part, which is summed by Ewald's method, is shared among its pair's periodic images, with weights that fall as the seventh power of their distance, and the shares are then adjusted to meet Born and Huang's conditions of rotational invariance and zero stress. That leaves the modes at the superlattice's own wavevectors as they were calculated.", "The optical frequencies at Γ are without the shift of the longitudinal modes, which takes none above the highest.", "The zone's boundary is listed only where a wave doubles the cell. The softest mode there has 35% of its kinetic energy on Nb, 28% on O, 23% on Ca and 14% on Sc, and moves the atoms mostly along a.", "The dispersion's lines are in the reciprocal axes of the conventional cell, and run from Γ up to the wave that doubles the primitive cell. A point with * is interpolated, which is least sure for the lowest branches, and can make a real mode imaginary, or an imaginary one real. At ζ = 0 the longitudinal modes have their shift for that direction."]}, "run_times": {"this_property": ["r²SCAN single point, 37 runs (20 atoms, 48 k-points): 24 to 35 s each on 4 vCPUs (AMD EPYC), summing to 18 min.", "r²SCAN single point, 108 runs (40 atoms, 24 k-points): 13 to 25 s each on 16 vCPUs, summing to 33 min.", "r²SCAN DFPT permittivity and Born charges with their ground state (20 atoms, 36 k-points, further k-points of its own for the field's response): 12 s on 16 vCPUs (AMD EPYC).", "phonopy, phonon spectrum and thermal properties from given force constants (20 atoms): 5 s on 4 vCPUs (AMD EPYC).", "phonopy, phonon spectrum and thermal properties from given force constants (20 atoms): 43 s on 1 vCPU (Intel Xeon).", "phonopy, phonon density of states from given force constants (20 atoms): 13 s on 1 vCPU (Intel Xeon).", "phonopy, phonon dispersion from given force constants (20 atoms): 1 s on 1 vCPU (Intel Xeon).", "Together these used 10 vCPU-hours."]}}